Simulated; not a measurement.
{"formula": "AuGaAl", "space_group": "F-43m", "property": "relaxed structure and formation energy", "method": {"name": "r²SCAN", "program": "our DFT code", "known_error": "On alloys and other crystals with few anions or none in our tests, it missed measured formation enthalpies by 0.05 eV per atom and volumes by 1.5% on average. Its competing phases and elements may have used one too. Put on one zero, their energies agreed within 0.13 meV per atom in nine of ten, but about one magnetic run in fifty ended in another state."}, "notes": ["A learned potential took the relaxation's first steps, and DFT finished it. No distortion of lower symmetry was looked for, except any that an order of spins or orbitals brings, so the crystal may be unstable against one.", "The values with spin–orbit coupling rest on a further run, with no atom moved. All the others leave it out. In our tests on six compounds, our DFT code and VASP differed by 0.01 eV per atom on average in the coupling's effect on the formation energy.", "The hull is built from a list of measured and predicted phases of these elements, in the same method. Most of those were relaxed by a learned potential and then loosely by DFT, which in a few left the potential's cell as it was.", "In our tests the cohesive energies of 22 transition metals missed by 0.4 eV per atom on average, and a compound carries its elements' errors in proportion.", "The states at the Fermi level are averaged over about 0.1 eV.", "The formation energy is relative to fcc Au, α-Ga and fcc Al."], "values": {"formation_energy_eV_per_atom": -0.351, "energy_above_hull_meV_per_atom": 3, "cohesive_energy_eV_per_atom": 3.64, "band_gap_eV": 0.0, "states_at_fermi_level_per_eV_per_atom": 0.28, "unenhanced_sommerfeld_coefficient_mJ_per_K2_per_mol_of_atoms": 0.66, "density_g_per_cm3": 8.9, "volume_Å3_per_atom": 18.27, "magnetic_order": "none", "formation_energy_with_spin_orbit_eV_per_atom": -0.391, "band_gap_with_spin_orbit_eV": 0.0, "states_at_fermi_level_with_spin_orbit_per_eV_per_atom": 0.27, "dimensions_of_bonding": 3, "is_polar": false, "nearest_neighbours_Å": {"Au–Al": 2.61, "Au–Ga": 2.61}, "neighbours": {"Au": "4 Ga at 2.61 Å and 4 Al at 2.61 Å", "Ga": "4 Au at 2.61 Å and 6 Al at 3.01 Å", "Al": "4 Au at 2.61 Å and 6 Ga at 3.01 Å"}, "lowest_mixture_of_other_formulas": [{"formula": "Au2GaAl3", "space_group": "P-4m2", "share_of_atoms": 0.667, "formation_energy_eV_per_atom": -0.419, "structure_is_from": "OQMD"}, {"formula": "AuGa2", "space_group": "Fm-3m", "share_of_atoms": 0.333, "formation_energy_eV_per_atom": -0.225, "structure_is_from": "the Materials Project"}], "energy_above_that_mixture_meV_per_atom": 3}, "structure": {"cell": {"a": 6.03}, "sites": [["Au", "4a", 0, 0, 0], ["Ga", "4c", 0.25, 0.25, 0.25], ["Al", "4d", 0.75, 0.75, 0.75]], "relaxed_in": "r²SCAN", "before_relaxation": {"source": "a calculated one from the Alexandria database", "space_group": "F-43m", "cell": {"a": 6.099}, "sites": [["Au", "4a", 0, 0, 0], ["Ga", "4c", 0.25, 0.25, 0.25], ["Al", "4d", 0.75, 0.75, 0.75]]}}, "notes_on_the_results": {"notes": ["Another structure of this formula, one from OQMD in space group P4/nmm, lies 5 meV per atom below the crystal, which counts as a tie, and has nearly the same volume.", "No lower state came from starting with parallel spins."]}, "run_times": {"relaxation_and_ground_state": ["The learned potential PET-MAD, first guess at the structure, which DFT may not use (3 atoms): 9 s on 4 vCPUs (Intel Xeon).", "Our DFT code, r²SCAN single point, 4 runs (3 atoms): from 5 s (8×8×8 k-mesh, light settings) to 8 s (6×6×6 k-mesh, spin-polarised) on 4 vCPUs (AMD EPYC), summing to 24 s.", "Our DFT code, r²SCAN relaxation, 2 runs (3 atoms): 7 s (9×9×9 k-mesh, 5 steps) and 13 s (16×16×16 k-mesh, 4 steps) on 4 vCPUs (AMD EPYC).", "Our DFT code, r²SCAN single point with band energies (3 atoms, 9×9×9 k-mesh, bands at 145 k-points): 9 s on 4 vCPUs (AMD EPYC).", "Our DFT code, r²SCAN single point with density of states (3 atoms, 14×14×14 k-mesh): 10 s on 4 vCPUs (AMD EPYC).", "Our DFT code, r²SCAN+SOC single point with density of states (3 atoms, 14×14×14 k-mesh): 9 s on 16 vCPUs (AMD EPYC).", "Together these used 7.2 vCPU-minutes."]}}